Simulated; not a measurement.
{"material": "amorphous Al₀.₉Sm₀.₁O₁.₅ on GaN", "family": "amorphous insulators on GaN and silicon carbide", "design": {"channel": "GaN", "host": "Al", "guest": "Sm", "share": 0.1, "nitrogen": 0}, "what": "one cell of amorphous Al₀.₉Sm₀.₁O₁.₅", "formula": "Al43Sm5O72", "method": "Quenched from the melt with the learned potential PET-MAD, which also gave the vibrations, and relaxed with its cell in r²SCAN (our DFT code). The gap with vibrations is from one snapshot, so its difference from the gap at rest is noisy. A gap is at Γ. It passes over one filled level for every 20 anions, and up to as many empty ones that are spread over fewer than ten atoms. Our DFT code is version 0.2.0, and VASP is version 6.6.1, in our patched build r10. PET-MAD gives forces in two ways, as the gradient of its energy and by a quicker direct prediction, which needn't agree with it. This cell was quenched with the gradient, and the glasses in the method's own check against measurements with the direct forces. The optical permittivity is from r²SCAN in VASP.", "check_against_measurements": {"summary": "Barriers for holes were compared with 18 photoemission values from three groups, mostly of simple oxides on GaN. A change of insulator within one group's values was 0.63 eV off, against 1.03 eV for predicting no change, but among the metal oxides alone it was hardly better than predicting no change. Barriers for electrons failed the same check (1.6 eV off, no better than no change), and oxynitrides, the interface's own dipole and the other properties are unchecked.", "properties": {"barrier for holes": {"bar": "missed, with an error in a change of 0.63 eV, where 0.5 was allowed and predicting no change gives 1.03", "least_change_taken_as_resolved": "0.65 eV"}}, "failed": {"barrier for electrons": "an error in a change of 1.63 eV, against a bar of 0.50 and 1.60 for predicting no change"}}, "known_limit": "Against 12 measured cases on GaN and SiC, ten of this method's conduction edges were within about 0.8 eV, as often high as low. MgO's was about 3 eV too low, and that of an oxide of Al and Ti 1.5 eV too high. So a change in the barrier for electrons between insulators was no better than predicting none. Where our DFT code holds a lanthanide's 4f shell in the core, it uses pslibrary's PAW files with an added f projector. That projector was set by agreement with VASP, so a repeat in VASP isn't wholly independent.", "caveats": ["The learned potential treated Sm as Y. DFT has Sm with its 4f shell in the core, so the edges leave out any 4f levels.", "By our own rule, a cell is partly crystallised if its cations' strongest Bragg peak is over half a perfect crystal's. Glassy ones have 0.15 to 0.4 of it, and some lie between.", "The hybrid's gaps of these glasses can miss those of real films by about 2 eV either way. Silica's is 9.9 eV against a measured 8.9 (Afanas'ev and Stesmans, 2000), and MgO's barriers on GaN are 2.3 eV for holes and 0.1 for electrons, against a measured 1.2 and 2.8 (Supardan and colleagues, 2019)."], "quench_ps": 13.8, "partly_crystallised": false, "density_g_cm3": 3.497, "optical_permittivity_zz": 2.797, "gap_ev": {"r2scan": 4.212, "hse06": 5.268, "dielectric_dependent_pbe0": 7.063, "dielectric_dependent_pbe0_with_vibrations": 6.711}, "cations": {"Al": {"anions_around": 4.442, "median_bond_angstrom": 1.796}, "Sm": {"anions_around": 7.4, "median_bond_angstrom": 2.372}}, "largest_force_left_ev_angstrom": 0.044, "structure_from_learned_potential": {"lattice_angstrom": [[11.313, 0.0, 0.0], [0.0, 11.313, 0.0], [0.0, 0.0, 11.313]], "sites_fractional": [["Al", 0.8498, 0.5085, 0.2311], ["O", 0.4445, 0.9572, 0.452], ["Al", 0.1358, 0.7312, 0.0447], ["O", 0.9105, 0.4149, 0.5806], ["O", 0.786, 0.2256, 0.4478], ["O", 0.4226, 0.3675, 0.03], ["O", 0.6212, 0.8247, 0.2654], ["Al", 0.9241, 0.9344, 0.491], ["O", 0.5701, 0.6074, 0.3755], ["Al", 0.8832, 0.8533, 0.7215], ["O", 0.7928, 0.5569, 0.936], ["Sm", 0.1765, 0.5431, 0.8047], ["O", 0.6935, 0.1109, 0.7938], ["O", 0.1416, 0.4617, 0.1683], ["Al", 0.4227, 0.3566, 0.3196], ["O", 0.5731, 0.8955, 0.6965], ["O", 0.1, 0.8214, 0.1676], ["O", 0.4064, 0.0052, 0.2097], ["O", 0.9347, 0.2384, 0.7304], ["O", 0.4671, 0.6139, 0.6124], ["O", 0.8379, 0.4074, 0.3445], ["O", 0.594, 0.5401, 0.8087], ["O", 0.6663, 0.3693, 0.0063], ["O", 0.9625, 0.6184, 0.2494], ["O", 0.4207, 0.4194, 0.4637], ["Al", 0.8184, 0.2041, 0.8223], ["Al", 0.826, 0.3924, 0.9777], ["O", 0.0881, 0.1147, 0.9096], ["Al", 0.7023, 0.0985, 0.4221], ["Al", 0.631, 0.3995, 0.8549], ["Al", 0.4256, 0.7184, 0.0032], ["Sm", 0.0669, 0.1074, 0.7027], ["Al", 0.1204, 0.329, 0.2578], ["O", 0.9657, 0.9489, 0.8111], ["O", 0.5735, 0.7506, 0.9008], ["O", 0.0848, 0.5889, 0.9738], ["Al", 0.3182, 0.1332, 0.2543], ["Al", 0.1056, 0.1289, 0.4365], ["O", 0.2765, 0.2912, 0.2356], ["O", 0.5468, 0.316, 0.239], ["O", 0.2874, 0.2129, 0.8409], ["Al", 0.0465, 0.9677, 0.9421], ["Al", 0.459, 0.1041, 0.4982], ["O", 0.971, 0.8192, 0.5926], ["Al", 0.6915, 0.6576, 0.8626], ["O", 0.154, 0.7193, 0.7242], ["O", 0.8453, 0.8606, 0.1978], ["O", 0.003, 0.0597, 0.5292], ["Al", 0.0497, 0.467, 0.5302], ["O", 0.9752, 0.5565, 0.7618], ["Al", 0.9269, 0.4035, 0.7464], ["O", 0.8169, 0.7361, 0.8013], ["O", 0.5221, 0.2903, 0.8331], ["O", 0.6558, 0.4393, 0.5459], ["Al", 0.495, 0.8749, 0.8343], ["Al", 0.9257, 0.6356, 0.8911], ["Al", 0.3559, 0.6513, 0.2279], ["Al", 0.6679, 0.0104, 0.6656], ["Al", 0.4169, 0.0288, 0.0535], ["Al", 0.6066, 0.6699, 0.2421], ["O", 0.0703, 0.2563, 0.1029], ["O", 0.3589, 0.4388, 0.7612], ["Al", 0.4478, 0.5733, 0.7626], ["Al", 0.2959, 0.416, 0.12], ["Al", 0.8765, 0.2517, 0.323], ["O", 0.7977, 0.9742, 0.4077], ["O", 0.9038, 0.4275, 0.1117], ["O", 0.2858, 0.6946, 0.0859], ["O", 0.7505, 0.6237, 0.1888], ["O", 0.772, 0.3596, 0.8046], ["O", 0.2229, 0.9917, 0.7418], ["O", 0.396, 0.1528, 0.6301], ["O", 0.8442, 0.1601, 0.2086], ["O", 0.4978, 0.6608, 0.132], ["O", 0.2154, 0.3753, 0.974], ["O", 0.6208, 0.0405, 0.3015], ["O", 0.2913, 0.1251, 0.0722], ["O", 0.9875, 0.0128, 0.083], ["Sm", 0.3063, 0.33, 0.5912], ["Al", 0.5369, 0.5223, 0.4971], ["O", 0.0295, 0.2279, 0.3403], ["Al", 0.1867, 0.206, 0.9847], ["Al", 0.9906, 0.9201, 0.2094], ["Al", 0.5652, 0.1474, 0.878], ["O", 0.0595, 0.6175, 0.4868], ["O", 0.4003, 0.7858, 0.3119], ["Sm", 0.4172, 0.8001, 0.5651], ["Al", 0.1026, 0.7373, 0.5764], ["O", 0.227, 0.8123, 0.5201], ["O", 0.5395, 0.1429, 0.032], ["O", 0.9388, 0.7391, 0.013], ["O", 0.149, 0.4357, 0.6436], ["O", 0.2189, 0.6618, 0.3086], ["O", 0.4037, 0.1957, 0.3845], ["O", 0.6114, 0.0981, 0.547], ["O", 0.1027, 0.4306, 0.3844], ["O", 0.372, 0.8207, 0.7535], ["Al", 0.7314, 0.9302, 0.2745], ["Al", 0.9377, 0.1633, 0.0854], ["O", 0.9751, 0.3909, 0.9057], ["O", 0.3714, 0.491, 0.2343], ["Al", 0.3702, 0.3396, 0.8839], ["O", 0.8054, 0.9546, 0.6332], ["Al", 0.3395, 0.0904, 0.7577], ["O", 0.4266, 0.884, 0.9892], ["Al", 0.5536, 0.2977, 0.091], ["Al", 0.0577, 0.4322, 0.0349], ["Al", 0.4949, 0.9166, 0.3053], ["Al", 0.096, 0.5798, 0.3282], ["O", 0.3642, 0.63, 0.8805], ["O", 0.8428, 0.2144, 0.9732], ["O", 0.1532, 0.8484, 0.9331], ["O", 0.2026, 0.0636, 0.3324], ["O", 0.4614, 0.0396, 0.8412], ["Al", 0.2239, 0.8426, 0.7908], ["Sm", 0.2172, 0.8583, 0.3316], ["O", 0.1705, 0.2032, 0.5555], ["Al", 0.7827, 0.3809, 0.4953], ["Al", 0.8774, 0.7159, 0.1514], ["O", 0.0164, 0.9091, 0.3613]]}, "structure_after_r2scan": {"lattice_angstrom": [[11.537, -0.023, 0.024], [-0.023, 11.321, -0.102], [0.024, -0.102, 11.141]], "sites_fractional": [["Al", 0.854, 0.5095, 0.2359], ["O", 0.4455, 0.9636, 0.4499], ["Al", 0.1506, 0.7338, 0.0525], ["O", 0.904, 0.4209, 0.5801], ["O", 0.7806, 0.2271, 0.446], ["O", 0.4203, 0.3639, 0.0273], ["O", 0.6223, 0.8227, 0.2646], ["Al", 0.9131, 0.9435, 0.4981], ["O", 0.5708, 0.6067, 0.3771], ["Al", 0.8804, 0.8511, 0.7189], ["O", 0.7777, 0.5565, 0.9287], ["Sm", 0.171, 0.5463, 0.8158], ["O", 0.6947, 0.1122, 0.7924], ["O", 0.1368, 0.4558, 0.1863], ["Al", 0.4235, 0.3575, 0.316], ["O", 0.5725, 0.8933, 0.6909], ["O", 0.0821, 0.8132, 0.1719], ["O", 0.4073, 0.0016, 0.2097], ["O", 0.9354, 0.2418, 0.7307], ["O", 0.4646, 0.6089, 0.6145], ["O", 0.8404, 0.4062, 0.3463], ["O", 0.5845, 0.5376, 0.8086], ["O", 0.667, 0.3676, 0.0062], ["O", 0.9699, 0.6125, 0.258], ["O", 0.4202, 0.4218, 0.4603], ["Al", 0.8178, 0.208, 0.818], ["Al", 0.8275, 0.3934, 0.9738], ["O", 0.0915, 0.1116, 0.9152], ["Al", 0.6996, 0.0997, 0.419], ["Al", 0.6341, 0.4017, 0.8533], ["Al", 0.4316, 0.726, 0.0064], ["Sm", 0.0746, 0.1138, 0.7021], ["Al", 0.1234, 0.317, 0.2657], ["O", 0.9691, 0.939, 0.8103], ["O", 0.5688, 0.7526, 0.8997], ["O", 0.1124, 0.5885, 0.0022], ["Al", 0.3205, 0.1338, 0.2515], ["Al", 0.0881, 0.1043, 0.4236], ["O", 0.279, 0.2919, 0.2367], ["O", 0.547, 0.3191, 0.2373], ["O", 0.2869, 0.212, 0.842], ["Al", 0.0493, 0.9642, 0.9402], ["Al", 0.4601, 0.1094, 0.4979], ["O", 0.9674, 0.8201, 0.5845], ["Al", 0.6789, 0.6567, 0.8576], ["O", 0.1561, 0.7225, 0.7193], ["O", 0.8505, 0.8571, 0.2048], ["O", 0.9815, 0.0729, 0.5372], ["Al", 0.0438, 0.4648, 0.5339], ["O", 0.9721, 0.5679, 0.7644], ["Al", 0.9473, 0.4044, 0.7424], ["O", 0.8015, 0.7381, 0.7943], ["O", 0.5238, 0.2925, 0.829], ["O", 0.6532, 0.4384, 0.547], ["Al", 0.4941, 0.8755, 0.8284], ["Al", 0.8992, 0.6416, 0.8806], ["Al", 0.3648, 0.6512, 0.2321], ["Al", 0.6661, 0.0085, 0.6634], ["Al", 0.4207, 0.0323, 0.0528], ["Al", 0.6134, 0.6668, 0.2427], ["O", 0.0715, 0.2519, 0.1089], ["O", 0.3503, 0.4387, 0.7588], ["Al", 0.4408, 0.5718, 0.7657], ["Al", 0.2943, 0.4115, 0.1207], ["Al", 0.8754, 0.2503, 0.3231], ["O", 0.7919, 0.9737, 0.4084], ["O", 0.9039, 0.4311, 0.11], ["O", 0.2977, 0.7255, 0.1014], ["O", 0.7597, 0.6259, 0.1974], ["O", 0.7736, 0.3604, 0.8062], ["O", 0.23, 0.9894, 0.7444], ["O", 0.3935, 0.1606, 0.6286], ["O", 0.8459, 0.1571, 0.2058], ["O", 0.5029, 0.6609, 0.1329], ["O", 0.2115, 0.3719, 0.9835], ["O", 0.6227, 0.0382, 0.2955], ["O", 0.2965, 0.1259, 0.0739], ["O", 0.9849, 0.0103, 0.0796], ["Sm", 0.2882, 0.3275, 0.5746], ["Al", 0.5365, 0.5196, 0.4984], ["O", 0.0234, 0.2257, 0.3441], ["Al", 0.1893, 0.2049, 0.9893], ["Al", 0.987, 0.9282, 0.2108], ["Al", 0.566, 0.1498, 0.8727], ["O", 0.0679, 0.6115, 0.4901], ["O", 0.4084, 0.7832, 0.3234], ["Sm", 0.4141, 0.7941, 0.5518], ["Al", 0.1011, 0.7418, 0.5721], ["O", 0.2187, 0.8207, 0.5115], ["O", 0.5389, 0.1446, 0.0289], ["O", 0.9328, 0.725, 0.0081], ["O", 0.1135, 0.4109, 0.6641], ["O", 0.2255, 0.6567, 0.3092], ["O", 0.4053, 0.1973, 0.3818], ["O", 0.6105, 0.0989, 0.5464], ["O", 0.1223, 0.4191, 0.4021], ["O", 0.3727, 0.8145, 0.753], ["Al", 0.7316, 0.9262, 0.2724], ["Al", 0.9407, 0.1632, 0.0822], ["O", 0.9814, 0.4037, 0.9063], ["O", 0.3723, 0.4918, 0.2293], ["Al", 0.3738, 0.3378, 0.8771], ["O", 0.8017, 0.951, 0.6341], ["Al", 0.3418, 0.0915, 0.7554], ["O", 0.4317, 0.8903, 0.9856], ["Al", 0.5523, 0.3002, 0.0871], ["Al", 0.0585, 0.4369, 0.0444], ["Al", 0.4998, 0.9179, 0.3046], ["Al", 0.1092, 0.5653, 0.3247], ["O", 0.3637, 0.6297, 0.8908], ["O", 0.8505, 0.2199, 0.9703], ["O", 0.157, 0.8474, 0.9368], ["O", 0.1993, 0.0686, 0.315], ["O", 0.4646, 0.0419, 0.8323], ["Al", 0.2287, 0.8418, 0.791], ["Sm", 0.2263, 0.8625, 0.3156], ["O", 0.1738, 0.1784, 0.5373], ["Al", 0.7793, 0.3818, 0.497], ["Al", 0.893, 0.7133, 0.157], ["O", 0.0191, 0.9495, 0.3627]]}, "run_times": ["r²SCAN and HSE06 on the channel's crystal in our DFT code (4 atoms): 11 s on 16 vCPUs (Intel Xeon).", "melt and quench of the insulator on the channel with PET-MAD, 10 runs (302 atoms): 1,101 to 1,780 s each on 16 vCPUs (AMD EPYC, Intel Xeon).", "r²SCAN relaxation of the stack in our DFT code, 10 runs (392 atoms): 353 to 1,156 s each on 16 vCPUs (AMD EPYC, Intel Xeon).", "melt, quench and vibrations of the glass with PET-MAD, on its energy's gradient, 6 runs (120 atoms): 3,645 to 3,786 s each on 4 vCPUs (AMD EPYC).", "r²SCAN relaxation of the glass in our DFT code, 6 runs (120 atoms): 88 to 318 s each on 16 vCPUs (AMD EPYC).", "levels of the glass in our DFT code, once with HSE06 and twice with dielectric-dependent PBE0, 6 runs (120 atoms): 152 to 267 s each on 16 vCPUs (AMD EPYC, Intel Xeon)."]}